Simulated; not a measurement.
{"formula": "ZnAl10O16", "space_group": "R3m", "property": "point defect", "of": {"defect": "Li on Zn's site"}, "method": {"name": "DD-RSH-CAM supercell at one k-point, with the atoms held where r²SCAN left them after a search in PBEsol, and corrected for its size", "program": "VASP 6.6.1, with our DFT code for the band gap and the permittivities, and pydefect 0.10.1 for the correction", "known_error": "Four deep acceptors' levels were 0.4 to 1.2 eV deeper than measured."}, "notes": ["Charges from +1 to −1 were calculated, in a supercell of 81 atoms whose images lie 9.6 Å apart. There, at one mean-value k-point, away from Γ, VASP relaxed nine defect structures with PBEsol, and then, with r²SCAN, the best at each charge that the defect held. A relaxation stops, often at its first step in the second functional, once it is predicted to gain under 4 meV more in the first or 8 meV in the second, and that gain is counted. One that runs out of steps may have up to 50 meV left. The size correction (after Kumagai and Oba) uses a static permittivity of 8.4 to 8.6 by axis.", "But for a few atoms, the crystal's cell is nearly 2 copies of a smaller one. The smaller cell's bands and phonon branches are folded into this one's zone, so a gap may be direct, or a state or mode lie at Γ, only by that folding.", "This Li has no valence electron left to give once the defect's charge is −1, so at +1 the further holes are on the host's atoms. Only the nearest neighbours are listed, so longer bonds may be left out.", "The remaining notes are on the crystal's structure and ground state.", "The gap in r²SCAN is typically 20 to 30% too narrow, by our tests."], "caution": "Some of these results are doubtful; see the notes after them.", "structure": {"cell": {"a": 5.656, "c": 27.116}, "sites": [["Zn", "3a", 0, 0, 0.0002], ["Al", "3a", 0, 0, 0.1185], ["Al", "3a", 0, 0, 0.3118], ["Al", "3a", 0, 0, 0.5001], ["Al", "3a", 0, 0, 0.6213], ["Al", "9b", 0.1615, 0.8385, 0.8895], ["Al", "9b", 0.1686, 0.8314, 0.3968], ["O", "3a", 0, 0, 0.1874], ["O", "3a", 0, 0, 0.4344], ["O", "3a", 0, 0, 0.6878], ["O", "3a", 0, 0, 0.9273], ["O", "9b", 0.1542, 0.8458, 0.2676], ["O", "9b", 0.165, 0.835, 0.7629], ["O", "9b", 0.166, 0.834, 0.5237], ["O", "9b", 0.1875, 0.8125, 0.0217]], "relaxed_in": "r²SCAN", "starting_structure": "a calculated one from the Materials Project"}, "values": {"host_band_gap_eV": 8.5, "stable_charges": [1, 0, -1], "further_charges_may_be_stable": true, "transition_levels": [{"charges": "+1/0", "above_valence_band_eV": 1.75, "below_conduction_band_eV": 6.75}, {"charges": "0/-1", "above_valence_band_eV": 2.21, "below_conduction_band_eV": 6.29}]}, "ground_state": {"method": "r²SCAN", "program": "our DFT code", "energy_above_hull_meV_per_atom": 29, "magnetic_order": "none"}, "notes_on_the_results": {"notes": ["VASP then ran DD-RSH-CAM on three of the defect's structures and on the perfect cell, with the atoms held. Those are the states that were stable in r²SCAN or might become so, and the hybrid hasn't tested any other charge. The valence-band top is the perfect cell's highest level, moved by r²SCAN's step from its k-point to the true top, and the gap of 8.5 eV is DD-RSH-CAM's by our DFT code. DD-RSH-CAM's share of exact exchange falls from 100% at short range to 33% at long range, which is the inverse of the crystal's electronic permittivity, and is half way between at 0.3 Å.", "As the Fermi level rises through the gap, the defect's charge goes from +1 to 0, then −1. (+1/0) lies 1.75 eV above the valence-band top and 6.75 eV below the conduction-band bottom. (0/−1) lies 2.21 eV above the valence-band top and 6.29 eV below the conduction-band bottom.", "Counting from the valence-band top, the study from r²SCAN's energies, in HSE06's gap of 6.4 eV, has (0/−1) at 1.43 eV. That puts (0/−1) 4.98 eV below HSE06's conduction-band bottom. That study's energy at a charge of 0 isn't plain r²SCAN's, whose self-interaction tends to spread a carrier. The trapped hole's energy is taken from its orbital, as calculated in the same structure without that carrier.", "At a charge of −1, it has 4 O at 1.92 to 1.99 Å, where Zn had 4 O at 1.93 to 1.98 Å. At a charge of 0, with one unpaired electron and 71% of the atoms' spin on one O, it has 4 O at 1.87 to 2.21 Å, where Zn had 4 O at 1.93 to 1.98 Å. At a charge of +1, it has 4 O at 1.88 to 1.98 Å, where Zn had 4 O at 1.93 to 1.98 Å, and one O atom has moved 0.7 Å off its site, and two O have formed a bond of 1.55 Å.", "At a charge of +1, DD-RSH-CAM leaves a force of 1.5 eV/Å, net of any in the perfect cell, on an atom, so that state might gain up to some tenths of an eV by relaxing. With self-interaction taken out, the study in r²SCAN traps a hole 1.43 eV from the valence-band top, at a charge of 0. Methods can differ by half an eV or more on such a carrier, even on one structure.", "No starting structure put a second hole into the first one's distortion, so a state with two may lie lower than any here, which would deepen its level or add one.", "In the study in r²SCAN, the last hole at a charge of +1 is bound hardly more deeply, if at all, than one that traps itself in the perfect crystal, which gains 0.95 eV with its self-interaction avoided. So it may belong or pass to the host, and that charge may not be stable. In our tests on nine oxides of Zn, Cd or main-group metals, DD-RSH-CAM's gap was always wider than the measured one, by 0.7 eV on average. So this gap may be too wide, and levels may lie nearer one edge or both than is given."]}, "run_times": {"this_property": ["Our DFT code, r²SCAN DFPT permittivity and Born charges with their ground state (27 atoms, 32 k-points, further k-points of its own for the field's response): 16 s on 16 vCPUs (AMD EPYC).", "Our DFT code, RPA@r²SCAN dielectric matrix at one q-point with its ground state (27 atoms, 4 k-points, 1,045 empty bands, 150 eV screening cutoff): 22 s on 16 vCPUs (AMD EPYC).", "Our DFT code, DD-RSH-CAM single point (27 atoms, 25 k-points): 37 s on 16 vCPUs (AMD EPYC).", "Our DFT code, DD-RSH-CAM's screened stand-in single point with band energies (27 atoms, 25 k-points, bands at 1 k-point): 44 s on 16 vCPUs (AMD EPYC).", "Our DFT code, r²SCAN single point (27 atoms, 32 k-points): 10 s on 4 vCPUs (Intel Xeon Platinum 8488C).", "Our DFT code, HSE06 single point with band energies (27 atoms, 25 k-points, bands at 1 k-point): 41 s on 16 vCPUs (AMD EPYC).", "Our DFT code, r²SCAN single point with band energies (27 atoms, 108 k-points, bands at 4 k-points): 18 s on 4 vCPUs (AMD EPYC).", "Our DFT code, r²SCAN DFPT Γ-point phonons, permittivity and Born charges with their ground state (27 atoms, 32 k-points, further k-points of its own for the field's response): 43 s on 16 vCPUs (AMD EPYC).", "pydefect, finite-size charge corrections, 14 runs: 2 to 3 s each on 4 vCPUs (AMD EPYC), summing to 32 s.", "Its runs, timed or not, include those on the perfect crystal, and the semilocal search for the defect's structures."]}}